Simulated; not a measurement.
{"material": "amorphous As₂₄S₇₆", "nominal_atomic_percent": {"As": 24.0, "S": 76.0}, "how_its_cells_were_made": "A learned potential (a NEP) cooled 6 melts of about 100 atoms (starting temperature 1200 K) at 0.7 K/ps, under 0.3 GPa, and another, PET-MAD, annealed them. VASP, in r²SCAN+rVV10 without spin, then relaxed each glass's atoms and volume at 0 K. The melts were cooled under a load, which was chosen to bring six trial glasses near their measured densities. So fast a quench leaves more disorder than a real glass has, and the composition may really crystallise or unmix.", "cell": "Number 2 of 6. One cell's values scatter about the glass's.", "atoms_in_the_cell": {"As": 24, "S": 76}, "structure": {"method": "A learned potential's quench, last relaxed in r²SCAN+rVV10 by our DFT code.", "cubic_cell_side_angstrom": 13.757, "positions_angstrom": {"As": [[2.1, 2.17, 0.16], [13.71, 3.81, 5.68], [9.66, 1.33, 3.55], [8.8, 6.29, 3.94], [3.48, 13.68, 10.75], [13.44, 1.34, 8.77], [7.68, 7.34, 12.3], [6.52, 9.69, 7.56], [13.05, 1.59, 11.96], [4.43, 5.44, 3.35], [5.08, 1.17, 0.55], [8.7, 12.24, 1.01], [11.18, 7.06, 8.5], [2.58, 11.3, 9.16], [7.18, 2.52, 5.55], [11.65, 8.11, 2.37], [7.14, 1.7, 11.25], [12.53, 5.11, 12.06], [6.69, 0.04, 3.3], [2.09, 11.95, 5.61], [2.82, 2.06, 7.88], [8.35, 10.0, 4.97], [7.01, 5.27, 8.01], [13.63, 1.04, 3.17]], "S": [[13.39, 4.57, 9.96], [13.1, 8.48, 12.51], [8.19, 11.03, 12.92], [12.11, 3.21, 13.22], [1.05, 7.67, 5.9], [2.91, 5.52, 5.04], [4.24, 6.63, 8.8], [1.09, 0.94, 6.97], [10.37, 7.95, 4.23], [9.39, 5.69, 1.79], [12.51, 2.83, 4.0], [0.31, 11.71, 4.14], [9.13, 11.87, 7.71], [6.55, 8.35, 10.53], [1.6, 9.36, 9.88], [8.24, 3.46, 8.56], [1.48, 9.48, 1.88], [9.39, 2.9, 5.19], [11.7, 2.55, 7.87], [10.75, 5.54, 6.82], [4.97, 4.72, 8.95], [4.15, 3.07, 13.49], [1.46, 2.23, 11.74], [10.32, 10.9, 1.9], [8.76, 0.44, 10.25], [5.41, 7.37, 4.06], [3.05, 1.26, 4.4], [10.11, 10.8, 6.27], [7.88, 8.23, 6.4], [12.28, 5.65, 5.48], [6.59, 4.67, 5.86], [5.23, 8.26, 0.38], [6.26, 0.11, 12.61], [9.79, 7.19, 11.47], [13.42, 10.4, 7.36], [2.97, 6.28, 1.81], [3.05, 0.12, 0.45], [4.15, 0.35, 8.57], [11.41, 5.93, 1.74], [4.25, 6.44, 0.22], [6.68, 11.91, 1.99], [3.67, 13.05, 4.37], [6.71, 5.36, 11.8], [12.04, 13.34, 8.48], [7.15, 1.94, 7.73], [4.34, 11.57, 10.58], [3.99, 2.27, 5.89], [7.85, 1.65, 2.17], [12.1, 0.6, 1.49], [1.31, 4.63, 4.01], [0.61, 5.6, 13.33], [2.55, 8.82, 6.54], [10.0, 13.55, 11.78], [8.58, 13.35, 4.52], [1.36, 12.83, 10.35], [13.33, 0.05, 13.71], [13.72, 10.37, 12.88], [8.62, 2.84, 12.56], [3.22, 10.5, 1.54], [1.11, 7.32, 12.34], [13.31, 6.45, 9.18], [13.45, 9.97, 9.39], [3.99, 9.78, 13.53], [7.07, 7.38, 2.86], [12.94, 8.74, 6.34], [6.61, 11.19, 5.9], [9.94, 5.8, 9.95], [10.16, 9.06, 0.94], [3.17, 10.05, 5.0], [12.84, 13.27, 4.66], [9.92, 11.51, 11.89], [4.59, 7.69, 10.55], [8.17, 10.55, 8.95], [10.87, 0.76, 7.18], [13.72, 10.67, 1.17], [7.23, 4.11, 13.35]]}}, "density": {"method": "The volume that VASP's r²SCAN+rVV10 gave after the learned potential's quench.", "known_error": "It was about 4% under the measured density in 32 chalcogenide glasses and films.", "g_per_cm3": 2.7}, "thermal_conductivity": {"method": "Calculated by the harmonic theory of Allen and Feldman, in r²SCAN+rVV10 without spin, by our plane-wave PAW DFT code. That relaxed the cell's atoms again at its volume, to 0.003 eV/Å, and found its force constants by perturbation theory, at 300 eV and Γ. They were interpolated to 4×4×4 wavevectors, with the long-ranged forces of the Born charges. A mode's diffusivity sums its couplings to the others by the heat flux, and we gave that sum's delta function a Gaussian's standard deviation of 0.61 meV, which is four spacings of the lower half of the modes. The modes have Bose–Einstein statistics, and the structure is frozen at every temperature. Anharmonicity, the long free paths of sound waves, any electrons' heat and a film's interfaces are left out.", "known_error": "It usually reads low, and it failed its check on changes. For about 35 chalcogenide glasses and films at room temperature, it gave a median of about 0.75 of the measured value, and 0.6 to 1.15 for eight in ten. Most bulk selenides read about 0.7, as did Ge₂Sb₂Te₅, the best-measured film, while one laboratory's films and two Te-rich glasses mostly read high. It followed the changes among bulk Ge–Ga–Se glasses, but among like tellurides it did worse than assuming none. Other temperatures are unchecked, and many such glasses soften or crystallise below 600 K.", "cautions": ["Some of these results are doubtful; see the notes after them."], "at_300_k_w_per_m_k": 0.166, "along_x_y_and_z_at_300_k_w_per_m_k": [0.158, 0.174, 0.166], "by_temperature_w_per_m_k": {"100 K": 0.143, "150 K": 0.155, "200 K": 0.161, "250 K": 0.164, "300 K": 0.166, "400 K": 0.168, "500 K": 0.169, "600 K": 0.169}, "notes_on_the_results": {"cautions": ["In this cell, some interpolated modes away from Γ are imaginary, and are left out."]}}, "dielectric_response": {"method": "Perturbation theory in r²SCAN+rVV10 by our DFT code, on one shifted k-point, with the ions' part from the harmonic modes at Γ. One soft mode can dominate that part in a cell.", "known_error": "These weren't checked against measurements, and defect levels in a quenched cell's gap can inflate them. In 99 chalcogenide cells the electronic constant was a median 6% above that of a method in VASP, and the static one 9%.", "electronic_dielectric_constant": 5.68, "static_dielectric_constant": 7.19, "mean_born_charges_e": {"As": 1.79, "S": -0.57}}, "run_times": ["r²SCAN+rVV10 relaxation, perturbation theory with a field and Allen–Feldman sums in our DFT code (100 atoms): 819 s on 16 vCPUs (AMD EPYC)."]}